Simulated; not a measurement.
{"formula": "Ca2Ni3AlAs4", "space_group": "P-4m2", "property": "Bader charges", "method": {"name": "r²SCAN, with Bader's analysis of the density", "program": "our DFT code", "known_error": "In our tests on over 100 crystals, our DFT code's and VASP's mean charges of an element differed by 0.01 e in the median, and by about 0.3 e at most, in perchlorates, where our DFT code's match a calculation with all the electrons."}, "notes": ["Sites are numbered by element in the order of the structure's list, and are given only where an element's atoms differ by 0.05 e or more.", "A Bader charge is not an oxidation state: in a salt it's usually smaller, and in an alloy it also counts how the atoms share the space.", "Our own script averages the atoms' charges, and gives any maximum of the density on a bond between two like atoms of a non-metal or metalloid to those atoms.", "Electrons between the atoms, as in an electride, count as an atom's unless the density has a maximum there."], "structure": {"cell": {"a": 4.085, "c": 10.108}, "sites": [["Ca", "2g", 0, 0.5, 0.2645], ["Ni", "1a", 0, 0, 0], ["Ni", "2g", 0, 0.5, 0.6192], ["Al", "1b", 0.5, 0.5, 0], ["As", "1c", 0.5, 0.5, 0.5], ["As", "1d", 0, 0, 0.5], ["As", "2g", 0, 0.5, 0.8532]], "relaxed_in": "r²SCAN", "starting_structure": "a calculated one from the Alexandria database"}, "values": {"mean_charges_e": {"Ca": 1.41, "Ni": -0.2, "Al": 1.92, "As": -1.03}, "charges_of_unlike_sites_e": {"As1": -0.44, "As2": -0.43, "As3": -1.63}, "mean_basin_volumes_Å3": {"Ca": 13.2, "Ni": 14.4, "Al": 7.5, "As": 22.9}}, "ground_state": {"method": "r²SCAN", "program": "our DFT code", "energy_above_hull_meV_per_atom": 101, "magnetic_order": "none"}, "run_times": {"this_property": ["Our DFT code, r²SCAN single point with Bader charges (10 atoms, 576 k-points): 59 s on 4 vCPUs (Intel Xeon)."]}}